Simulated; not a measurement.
{"formula": "CuAg2Au6", "space_group": "C2/m", "property": "relaxed structure and formation energy", "method": {"name": "r²SCAN", "program": "dft", "known_error": "On alloys and other crystals with few anions or none in our tests, it missed measured formation enthalpies by 0.05 eV per atom and volumes by 1.5% on average. Its competing phases and elements may have used any of our builds. Put on one zero, their energies agreed within 0.13 meV per atom in nine of ten, but about one magnetic run in fifty ended in another state."}, "notes": ["A learned potential took the relaxation's first steps, and DFT finished it. No distortion of lower symmetry was looked for, except any that an order of spins or orbitals brings, so the crystal may be unstable against one.", "The values with spin–orbit coupling rest on a further run, with no atom moved. All the others leave it out.", "The hull is built from a list of measured and predicted phases of these elements, in the same method. Most of those were relaxed by a learned potential and then loosely by DFT, which in a few left the potential's cell as it was.", "In our tests the cohesive energies of 22 transition metals missed by 0.4 eV per atom on average, and a compound carries its elements' errors in proportion.", "The states at the Fermi level are averaged over about 0.1 eV.", "A label such as Au1 counts that element's sites, in the structure's order.", "The formation energy is relative to fcc Cu, fcc Ag and fcc Au.", "Our list of phases has no other structure of this formula, so none was compared."], "structure": {"cell": {"a": 9.095, "b": 4.099, "c": 8.623, "beta": 109.24}, "sites": [["Cu", "2a", 0, 0, 0], ["Ag", "4i", 0.333, 0, 0.4458], ["Au", "4i", 0.0041, 0, 0.6734], ["Au", "4i", 0.3259, 0, 0.1087], ["Au", "4i", 0.3444, 0, 0.7863]], "relaxed_in": "r²SCAN", "before_relaxation": {"source": "a calculated one from the Alexandria database", "space_group": "C2/m", "cell": {"a": 9.244, "b": 4.106, "c": 8.726, "beta": 108.03}, "sites": [["Cu", "2a", 0, 0, 0], ["Ag", "4i", 0.3331, 0, 0.4449], ["Au", "4i", 0.0037, 0, 0.6731], ["Au", "4i", 0.3293, 0, 0.1078], ["Au", "4i", 0.3426, 0, 0.7853]]}}, "values": {"formation_energy_eV_per_atom": -0.043, "energy_above_hull_meV_per_atom": 18, "cohesive_energy_eV_per_atom": 3.4, "band_gap_eV": 0.0, "states_at_fermi_level_per_eV_per_atom": 0.26, "unenhanced_sommerfeld_coefficient_mJ_per_K2_per_mol_of_atoms": 0.61, "density_g_per_cm3": 15.99, "volume_Å3_per_atom": 16.86, "magnetic_order": "none", "formation_energy_with_spin_orbit_eV_per_atom": -0.045, "band_gap_with_spin_orbit_eV": 0.0, "states_at_fermi_level_with_spin_orbit_per_eV_per_atom": 0.27, "dimensions_of_bonding": 3, "is_polar": false, "nearest_neighbours_Å": {"Cu–Au": 2.8, "Ag–Ag": 2.87}, "neighbours": {"Cu": "12 Au at 2.80 to 2.93 Å [cuboctahedron]", "Ag": "3 Ag (1 at 2.87 and 2 at 2.88 Å) and 9 Au at 2.89 to 2.95 Å [cuboctahedron]", "Au1": "1 Cu at 2.83 Å, 6 Au (4 at 2.86, 1 at 2.92 and 1 at 2.97 Å) and 5 Ag (1 at 2.90 and 4 at 2.91 Å) [cuboctahedron]", "Au2": "3 Cu (1 at 2.80 and 2 at 2.93 Å), 8 Au at 2.81 to 2.89 Å and 1 Ag at 2.89 Å [cuboctahedron]", "Au3": "2 Cu at 2.81 Å, 7 Au at 2.83 to 2.92 Å and 3 Ag (1 at 2.90 and 2 at 2.95 Å) [cuboctahedron]"}, "lowest_mixture_of_other_formulas": [{"formula": "AgAu3", "space_group": "Pm-3m", "share_of_atoms": 0.63, "formation_energy_eV_per_atom": -0.06, "structure_is_from": "the Materials Project"}, {"formula": "Cu4AgAu5", "space_group": "P4/mmm", "share_of_atoms": 0.278, "formation_energy_eV_per_atom": -0.061, "structure_is_from": "Alexandria"}, {"formula": "Ag2Au3", "space_group": "P4/m", "share_of_atoms": 0.093, "formation_energy_eV_per_atom": -0.071, "structure_is_from": "OQMD"}], "energy_above_that_mixture_meV_per_atom": 18}, "notes_on_the_results": {"notes": ["No lower state came from starting with parallel spins."]}, "run_times": {"relaxation_and_ground_state": ["The learned potential PET-MAD, first guess at the structure, which DFT may not use (9 atoms): 9 s on 4 vCPUs (Intel Xeon).", "r²SCAN single point, 2 runs (9 atoms): 12 s (72 k-points, spin-polarised) and 14 s (240 k-points, light settings) on 4 vCPUs (AMD EPYC).", "r²SCAN single point, 3 runs (9 atoms): from 6 s (240 k-points, spin-polarised, light settings) to 13 s (648 k-points) on 16 vCPUs (AMD EPYC), summing to 31 s.", "r²SCAN relaxation (9 atoms, 240 k-points, 6 steps): 10 s on 16 vCPUs (AMD EPYC).", "r²SCAN single point with band energies (9 atoms, 300 k-points, bands at 432 k-points): 24 s on 16 vCPUs (AMD EPYC).", "r²SCAN single point with density of states (9 atoms, 147 k-points, 1,176-point k-mesh for the density of states): 13 s on 16 vCPUs (AMD EPYC).", "r²SCAN+SOC single point with density of states (9 atoms, 147 k-points, 1,176-point k-mesh for the density of states): 49 s on 16 vCPUs (AMD EPYC).", "Together these used 36 vCPU-minutes."]}}